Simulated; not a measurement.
{"property": "core-level binding energies and their shifts (XPS)", "surface": "hydroxylated anatase TiO₂(001), with 4.7 terminal OH per nm²", "species": "ClF3 (chlorine trifluoride), adsorbed whole. 2 of its F are each bonded to 1 Ti of the surface; its Cl is bonded to 1 O of the surface. Within the slab 1 Ti–O bond formed.", "structure_from": "r²SCAN+rVV10 in our DFT code relaxed it, after a search with a learned potential. It's the lowest structure found in which the adsorbate stays whole, and its reactions, which may lead lower, weren't searched for. In that functional it lies at -1.12 eV from the clean slab and the free adsorbate.", "series": ["Core levels after adsorption of fluorinating gases on hydroxylated anatase TiO₂(001), with 4.7 terminal OH per nm², changing the gas", "Core levels after adsorption of the compounds MF3 on hydroxylated anatase TiO₂(001), with 4.7 terminal OH per nm², changing the central atom M", "Core levels after adsorption of ClF3 on hydroxylated crystalline oxides, changing the oxide"], "slab": "The slab was cut from the bulk crystal, with 4 trilayers, of which the lowest 2 are held. Split water has opened every third row of its Ti–O–Ti bridges, at places that were sought with the learned potential PET-MAD and ranked in r²SCAN+rVV10. Its back has the same ending, which is held too. Here its cell has 12 H, 78 O, 36 Ti, Cl and 3 F in all, on 1.28 nm², which makes 0.78 of the added species per nm². The spacing of the opened rows is this cell's, and the slab leaves out the real clean face's reconstruction. One OH in six gives no hydrogen bond.", "definition": "A binding energy is the energy that takes one electron out of that atom's core shell, with the other electrons relaxed and the nuclei held, as in the main line of an X-ray photoelectron spectrum (XPS). It counts from the clean face's vacuum level, with the substrate's own lines held where they are on the clean face, as spectra are aligned in practice. A measured spectrum counts from the sample's Fermi level, and so lies several eV lower, so it's the distances between the lines here, the substrate's included, that compare with one. A shift is this line less the other, so that a positive one is a higher binding energy. Its initial-state part is the change in the depth of the shell's Kohn–Sham level without a hole, and its final-state part is the rest, which is negative where the hole is better screened. Satellites, multiplets and vibrations are left out.", "method": "Plane-wave PAW DFT in VASP 6.6.1, in r²SCAN, HSE06 and PBEsol, all on that one structure, with a cutoff of 450 eV, real-space projectors, Gaussian smearing of 0.05 eV, a shifted 2×2 mesh, and the Coulomb kernel cut off across the vacuum. The PAW files are H, O, Ti_sv, Cl_GW and F. Each energy is the difference of two self-consistent total energies, with and without the hole (ΔSCF). The hole is spherical and has no spin, and the rest of the core is frozen. The runs have no spin. The electron leaves the slab. Our own classical correction turns the thin slab, with a hole in every cell, into a thick solid with one hole. It treats the hole as a charge in a layered dielectric (after Komsa and Pasquarello, Phys. Rev. Lett. 110, 095505, 2013), whose permittivity is the slab's own answer to a field in r²SCAN. With a hole the bands' fillings are held, with few or no empty bands, so VASP's warnings of too few bands and of their order are expected. The energy is minimised until a step gains under 3 meV, or for at most 16 steps (twice, if those still gain over 30), in PBEsol from the ground state's orbitals, and then in each other functional from the last one's. That aims at the state which grows out of the ground state, though where the hole pulls an empty level down, electrons can drift into it. HSE06 took one point of that mesh, plus r²SCAN's change from there to the whole mesh. Charges are Bader's, from critic2, and count the hole's own. They're only a rough guide to a shift, since a hole makes its atom's basin swell, and the border between two atoms of one element moves easily. So a species' gain of Bader electrons overstates what the hole draws from the slab, most of all where its atom is bonded to the surface. A bond here is a distance within about 0.4 Å of the sum of two covalent radii.", "scale": "The calculation gives only differences, so each functional is made to match one measured line of each element, which no shift depends on: Cl 2p3/2 at 207.39 eV in HCl gas (as given by Beach, 1985); F 1s at 694.31 eV in HF gas (as given by Beach, 1985); Ti 2p3/2 at 453.8 eV from the Fermi level in titanium (as given by the X-Ray Data Booklet), with HSE06 made to match r²SCAN on TiCl4 gas instead; O 1s at 539.9 eV in H2O gas (as given by Ozaki et al., 2016). ", "known_errors": "Our lab check was on OH, water and small molecules on oxides, half of them on TiO₂. r²SCAN missed 14 measured shifts between two lines of one element in one sample by 0.30 eV on average, or 11% of their mean size (HSE06 by 0.31 eV and PBEsol by 0.29 eV), and by 1.1 at most, and had the right sign in 14 of the 14 of 0.2 eV or more. It missed 4 distances between lines of unlike elements by 0.34 eV on average, or 0.16% (HSE06 by 0.26 eV and PBEsol by 0.53 eV), and by 0.5 at most. That met our own marks. It had no case like this one, with such a species on this sort of substrate, so these values' errors may be larger. A transition metal's own line in a compound is less sure: r²SCAN missed 6 measured shifts of Ti, Cr, Fe and Co between gases by 0.45 eV on average, or 18% (HSE06 by 0.30 eV). The scale of Ti is set in a metallic crystal, and carries over to other materials less well. On such scales r²SCAN's binding energies of gases were off from measurements by -0.1 to +0.1 eV for Sn, -1.2 to -0.3 eV for Ti, -1.1 to -0.3 eV for Cr, +0.3 to +0.4 eV for Fe and +0.2 to +0.9 eV for Co (at most 0.3%), and no other element was tested. A distance between such a line and another element's has that error too, and shifts between like compounds should be surer. On the molecules by which we chose the PAW files, r²SCAN's shifts differed on average from those of all-electron PySCF, whose whole core relaxes, by 0.09 eV for Cl (3%; 7 molecules; 0.03 eV in the final-state part alone), 0.03 eV for F (3%; 8 molecules; 0.01 eV in the final-state part alone), 0.09 eV for Ti (3%; 3 molecules; 0.10 eV in the final-state part alone) and 0.03 eV for O (2%; 8 molecules; 0.05 eV in the final-state part alone). In tests on a few insulators and semiconductors, a line moved by 0.03 eV on average and 0.16 at most with the holes twice as far apart, at the same coverage (21 holes, in PBEsol); by 0.03 eV on average and 0.10 at most with a thicker slab (9 holes, in PBEsol); by 0.01 eV on average and 0.08 at most with a finer k-mesh (15 holes, in PBEsol); by 0.03 eV on average and 0.13 at most with a cutoff of 600 eV and exact projectors (9 holes, in r²SCAN). Between our thin slabs of one compound, the distance of the substrate's own lines from each other varies by up to about 0.4 eV (0.7 in SrTiO₃). No shift of a surface species from a free molecule was checked against measurements, and such a one also has the error of the face's vacuum level. The lines are for this coverage, and include the field of the species in the other cells. In three PBEsol tests outside metals, a quarter of the coverage moved a line by 0.14 to 0.37 eV, or 14 to 27% of the species' change to the vacuum level. A line also depends on its structure: bonds 0.02 Å shorter moved one molecule's Hf 4f by 0.22 eV.", "doubts_on_the_structure": ["It counts as whole, but has 1 Cl–F bond stretched by over 18%, and so has gone part of the way to a reaction."], "substrate": {"about": "Its own lines are of a hole on one atom near the clean slab's middle, which is only 5 Å under its outermost atoms, moved by their initial-state shifts to the mean of that element's atoms there.", "binding_energy_eV": {"Ti 2p3/2": {"r²SCAN": 463.5, "HSE06": 463.84, "PBEsol": 463.03}, "O 1s": {"r²SCAN": 535.65, "HSE06": 535.76, "PBEsol": 535.69}}, "standard_deviation_of_those_atoms'_levels_in_r²SCAN_eV": {"Ti": 0.06, "O": 0.12}, "electronic_permittivity_in_the_slab's_middle_in_r²SCAN": 5.7, "change_of_the_vacuum_level_from_the_clean_face's_in_r²SCAN_eV": 0.13}, "lines": [{"line": "Cl 2p3/2", "atom": "Cl1", "which_is": "Cl in ClF3, bonded to 2 F, and to O of the surface", "atoms_like_it_with_itself": 1, "bond_lengths_ang": {"F": [1.74, 1.79], "surface O": [1.77]}, "height_over_the_clean_face's_outermost_heavy_atom_ang": 0.6, "doubt": "Its energy was slow to settle, probably as electrons drifted into a level that the hole pulls down. So every functional's value may include some or all of that transfer, and a measured line may be split, or lie higher. The functionals differ by over 1 eV, which is far more than usual.", "binding_energy_eV": {"r²SCAN": 208.83, "HSE06": 209.73, "PBEsol": 208.56}, "shifts": [{"from": "free ClF3's Cl bonded to 3 F", "eV": {"r²SCAN": -3.96, "HSE06": -3.39, "PBEsol": -4.02}, "initial-state_part_in_r²SCAN_eV": -0.44, "final-state_part_in_r²SCAN_eV": -3.52}], "in_r²SCAN": {"bader_charge_without_and_with_the_hole_e": [1.13, 1.04], "species'_gain_of_bader_electrons_with_the_hole": 0.8, "correction_for_the_hole's_images_already_included_eV": 2.3}}, {"line": "F 1s", "atom": "F2", "which_is": "F in ClF3, bonded to Ti of the surface", "atoms_like_it_with_itself": 1, "bond_lengths_ang": {"surface Ti": [1.92]}, "height_over_the_clean_face's_outermost_heavy_atom_ang": 0.3, "binding_energy_eV": {"r²SCAN": 689.79, "HSE06": 689.77, "PBEsol": 689.8}, "shifts": [{"from": "free ClF3's F bonded to Cl (the mean of 3 such atoms, at 693.16 eV in r²SCAN, which lie from 692.35 to 694.77)", "eV": {"HSE06": -3.34, "PBEsol": -3.38}, "initial-state_part_in_r²SCAN_eV": -1.16, "final-state_part_in_r²SCAN_eV": -2.21}], "in_r²SCAN": {"bader_charge_without_and_with_the_hole_e": [-0.62, 0.01], "species'_gain_of_bader_electrons_with_the_hole": 0.29, "correction_for_the_hole's_images_already_included_eV": 2.51}}, {"line": "F 1s", "atom": "F3", "which_is": "F in ClF3, bonded to Cl, and to Ti of the surface", "atoms_like_it_with_itself": 1, "bond_lengths_ang": {"Cl": [1.74], "surface Ti": [2.27]}, "height_over_the_clean_face's_outermost_heavy_atom_ang": 0.4, "doubt": "Its energy was slow to settle, probably as electrons drifted into a level that the hole pulls down. So every functional's value may include some or all of that transfer, and a measured line may be split, or lie higher. ", "binding_energy_eV": {"r²SCAN": 691.57, "HSE06": 691.88, "PBEsol": 691.45}, "shifts": [{"from": "free ClF3's F bonded to Cl (the mean of 3 such atoms, at 693.16 eV in r²SCAN, which lie from 692.35 to 694.77)", "eV": {"HSE06": -1.23, "PBEsol": -1.73}, "initial-state_part_in_r²SCAN_eV": 1.1, "final-state_part_in_r²SCAN_eV": -2.69}], "in_r²SCAN": {"bader_charge_without_and_with_the_hole_e": [-0.47, 0.04], "species'_gain_of_bader_electrons_with_the_hole": 0.46, "correction_for_the_hole's_images_already_included_eV": 2.43}}, {"line": "F 1s", "atom": "F4", "which_is": "F in ClF3, bonded to Cl", "atoms_like_it_with_itself": 1, "bond_lengths_ang": {"Cl": [1.79]}, "height_over_the_clean_face's_outermost_heavy_atom_ang": 2.0, "doubt": "Its energy was slow to settle, probably as electrons drifted into a level that the hole pulls down. So every functional's value may include some or all of that transfer, and a measured line may be split, or lie higher. ", "binding_energy_eV": {"r²SCAN": 689.49, "HSE06": 689.47, "PBEsol": 689.53}, "shifts": [{"from": "free ClF3's F bonded to Cl (the mean of 3 such atoms, at 693.16 eV in r²SCAN, which lie from 692.35 to 694.77)", "eV": {"HSE06": -3.64, "PBEsol": -3.64}, "initial-state_part_in_r²SCAN_eV": -1.32, "final-state_part_in_r²SCAN_eV": -2.35}], "in_r²SCAN": {"bader_charge_without_and_with_the_hole_e": [-0.5, 0.06], "species'_gain_of_bader_electrons_with_the_hole": 0.42, "correction_for_the_hole's_images_already_included_eV": 2.7}}, {"line": "Ti 2p3/2", "atom": "Ti5", "which_is": "surface Ti bonded to 5 O, and to F of the species", "atoms_like_it_with_itself": 2, "bond_lengths_ang": {"O": [1.77, 1.91, 1.93, 2.03, 2.16], "species F": [1.92]}, "height_over_the_clean_face's_outermost_heavy_atom_ang": -1.6, "binding_energy_eV": {"r²SCAN": 463.62, "HSE06": 463.94, "PBEsol": 463.15}, "shifts": [{"from": "the substrate's own line", "eV": {"r²SCAN": 0.12, "HSE06": 0.1, "PBEsol": 0.12}, "initial-state_part_in_r²SCAN_eV": -0.05, "final-state_part_in_r²SCAN_eV": 0.17}], "in_r²SCAN": {"bader_charge_without_and_with_the_hole_e": [2.34, 2.14], "correction_for_the_hole's_images_already_included_eV": 2.29}}, {"line": "O 1s", "atom": "O6", "which_is": "surface O bonded to 2 Ti, and to Cl of the species", "atoms_like_it_with_itself": 1, "bond_lengths_ang": {"Ti": [1.96, 2.16], "species Cl": [1.77]}, "height_over_the_clean_face's_outermost_heavy_atom_ang": -0.9, "binding_energy_eV": {"r²SCAN": 536.96, "HSE06": 537.11, "PBEsol": 536.95}, "shifts": [{"from": "the substrate's own line", "eV": {"r²SCAN": 1.31, "HSE06": 1.36, "PBEsol": 1.26}, "initial-state_part_in_r²SCAN_eV": 1.02, "final-state_part_in_r²SCAN_eV": 0.29}], "in_r²SCAN": {"bader_charge_without_and_with_the_hole_e": [-0.93, -0.62], "correction_for_the_hole's_images_already_included_eV": 2.46}}, {"line": "Ti 2p3/2", "atom": "Ti7", "which_is": "surface Ti bonded to 6 O", "atoms_like_it_with_itself": 1, "bond_lengths_ang": {"O": [1.8, 1.84, 1.96, 1.98, 2.09, 2.17]}, "height_over_the_clean_face's_outermost_heavy_atom_ang": -1.5, "binding_energy_eV": {"r²SCAN": 463.46, "HSE06": 463.73, "PBEsol": 463.01}, "shifts": [{"from": "the substrate's own line", "eV": {"r²SCAN": -0.04, "HSE06": -0.11, "PBEsol": -0.02}, "initial-state_part_in_r²SCAN_eV": -0.32, "final-state_part_in_r²SCAN_eV": 0.28}], "in_r²SCAN": {"bader_charge_without_and_with_the_hole_e": [2.34, 2.14], "correction_for_the_hole's_images_already_included_eV": 2.31}}, {"line": "O 1s", "atom": "O8", "which_is": "surface O bonded to H and 2 Ti", "atoms_like_it_with_itself": 1, "bond_lengths_ang": {"H": [0.97], "Ti": [1.89, 2.17]}, "height_over_the_clean_face's_outermost_heavy_atom_ang": -1.1, "binding_energy_eV": {"r²SCAN": 537.28, "HSE06": 537.39, "PBEsol": 537.19}, "shifts": [{"from": "the substrate's own line", "eV": {"r²SCAN": 1.63, "HSE06": 1.63, "PBEsol": 1.51}, "initial-state_part_in_r²SCAN_eV": 0.49, "final-state_part_in_r²SCAN_eV": 1.14}], "in_r²SCAN": {"bader_charge_without_and_with_the_hole_e": [-1.25, null], "correction_for_the_hole's_images_already_included_eV": 2.36}}], "agreement_of_the_functionals": {"shifts_whose_sign_they_agree_on": 6, "shifts_whose_sign_they_disagree_on": 0, "other_shifts_within_0.1_eV_of_zero_in_one_or_more": 2, "their_mean_span": "0.19 eV, or 10% of the shifts' mean size"}, "clean_face's_top_atoms'_binding_energies_in_r²SCAN_eV": ["O bonded to H and Ti, 0.1 Å deep: 536.17", "O bonded to H and Ti, 0.1 Å deep: 536.97", "Ti bonded to 5 O, 1.7 Å deep: 463.21", "O bonded to 2 Ti, 0.9 Å deep: 535.73", "O bonded to 3 Ti, 1.9 Å deep: 535.79", "O bonded to 3 Ti, 3.5 Å deep: 535.63"], "structure": {"about": "In Å, with z along the outward normal. The atoms with lines are numbered, and the rest of the species and the slab's nearest atoms follow.", "cell_ang": [[11.325, 0.0, 0.0], [0.0, 11.325, 0.0], [0.0, 0.0, 24.0]], "atoms": ["Cl1 0.00 0.00 0.00", "F2 -0.43 2.11 -0.30", "F3 -0.14 -1.73 -0.16", "F4 1.04 -0.44 1.39", "Ti5 -0.86 2.06 -2.17", "O6 -0.96 0.00 -1.49", "Ti7 -0.88 5.62 -2.10", "O8 -0.93 -3.57 -1.72", "H -0.91 -3.70 -0.76", "O -0.93 3.82 -2.12", "O -0.83 5.74 -0.27", "Ti -0.88 -1.78 -2.31", "O -2.71 1.84 -2.62", "O 0.99 1.84 -2.63", "O 1.02 5.72 -2.58", "O -2.80 5.76 -2.57", "O -0.87 1.91 -4.20", "O -0.88 5.85 -4.18", "H 2.48 -1.92 0.26", "H -0.77 4.96 0.29", "O -2.75 -1.61 -2.61", "O 1.03 -1.61 -2.61", "O -0.86 -1.89 -4.16", "Ti 0.97 1.98 -4.59", "O 2.82 -2.34 -0.55", "Ti -2.71 1.98 -4.60", "Ti -2.75 5.77 -4.55", "Ti 0.99 5.75 -4.55", "O 2.94 0.31 -1.56"]}, "run_times": ["the ground state of a slab in VASP, in PBEsol and then r²SCAN, with its answer to a field (130 atoms): 1,862 s on 16 vCPUs (Intel Xeon).", "the ground state of a slab in VASP, in PBEsol and then r²SCAN and then HSE06 (130 atoms): 3,823 s on 16 vCPUs (Intel Xeon).", "a core hole of a slab in VASP, in PBEsol and then r²SCAN, 8 runs (130 atoms): 840 to 1,503 s each on 16 vCPUs (AMD EPYC, Intel Xeon).", "a core hole of a slab in VASP, in PBEsol and then r²SCAN and then HSE06, 8 runs (130 atoms): 2,191 to 7,228 s each on 16 vCPUs (AMD EPYC, Intel Xeon)."]}